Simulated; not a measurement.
{"formula": "Sc4AgInGa2", "space_group": "R-3m", "property": "optical response and colour of a metal", "method": {"name": "r²SCAN", "program": "dft", "known_error": "In our tests on 21 metals, its reflectance near 633 nm missed the measured one by 4 percentage points in the median, but by 19 to 28 in copper, TiN and AuAl₂, and in an earlier test by 38 in VN."}, "notes": ["The spectrum is that of independent particles, without local fields or spin–orbit coupling. The free electrons' damping isn't calculated, but taken as 0.1 eV. The transitions between bands are smeared by 0.1 eV, and their lifetimes, which would smooth peaks and dips, are left out.", "A reflectance is a flat surface's at normal incidence, and the colour is that of its mirror reflection in daylight. They and ε are means over polarisations. The film is free-standing and has that mean ε, and the sunlight is AM1.5G. The sphere is far smaller than the wavelength, and a value for a range is a mean over photon energy.", "The lowest plasmon is taken as the first energy at which ε₁ rises through zero with an ε₂ under 2, or under 5 if that zero is sharp. The strongest peak of energy loss can lie far higher. Over 8 eV ε₁ often grazes zero, so the plasmon can be many eV wide, and another zero could have counted. Its energy hasn't been tested against measurement."], "values": {"unscreened_plasma_energy_of_free_electrons_eV": 2.88, "least_unscreened_plasma_energy_over_polarisations_eV": 2.73, "polarisation_of_plasmon_and_onset": "none, as they are those of the mean ε", "lowest_plasmon_eV": 13.08, "interband_onset_eV": null, "reflectance_percent": {"450 nm": 49, "550 nm": 50, "633 nm": 52, "650 nm": 53}, "permittivity_at_633_nm": {"ε1": 1.5, "ε2": 20}, "interband_ε2": {"0.5 eV": 22, "0.75 eV": 16, "1 eV": 25, "1.25 eV": 27, "1.5 eV": 28, "2 eV": 20, "3 eV": 14, "5 eV": 9.2}, "colour_CIELAB": {"L*": 76, "a*": 2, "b*": 2, "C*": 2}, "sunlight_absorbed_by_an_opaque_piece_percent": 47, "daylight_through_a_10_nm_film_percent": 25, "width_of_hyperbolic_range_eV": 0.0, "absorption_of_a_small_sphere_in_water_um2_per_um3": {"400 to 700 nm": 15, "700 to 1350 nm": 4.5}, "mean_interband_ε2_from_800_to_2500_nm": 23}, "structure": {"cell": {"a": 4.828, "c": 23.777}, "sites": [["Sc", "6c", 0, 0, 0.1223], ["Sc", "6c", 0, 0, 0.3729], ["Ag", "3a", 0, 0, 0], ["In", "3b", 0, 0, 0.5], ["Ga", "6c", 0, 0, 0.2522]], "relaxed_in": "r²SCAN", "starting_structure": "a calculated one from the Alexandria database"}, "ground_state": {"method": "r²SCAN", "program": "dft", "energy_above_hull_meV_per_atom": 54, "magnetic_order": "none"}, "notes_on_the_results": {"notes": ["The free electrons' plasma energy is 2.88 eV (3.0 across c and 2.7 along c). The mean ε₁ first rises through zero at 0.66 eV, but with an ε₂ of 18 that is too damped to count as a plasmon. The lowest zero that is sharp, or has little loss, is the plasmon at 13.08 eV.", "Up to 8 eV, the mean ε₂ of the transitions between bands has local peaks of 29 at 1.4 eV and 4.4 at 7.7 eV. It is already over 1 at 0.3 eV, the lowest energy that is looked at, so no onset is given. A clear window, in which it stays under 1 just above the plasmon, is looked for only where the plasmon lies under 5 eV.", "The absorption of a small sphere of it in water has no strong, clear peak between 0.5 and 5 eV, but rises to 51 μm² per μm³ by 5 eV. The sphere's plasmon needs ε₁ near −3.5 and a small ε₂.", "From 4.03 eV to 4.38 eV, ε₁ is negative for one polarisation and positive for another, and that is the widest of several such stretches. But to count as hyperbolic it has to be larger in size than ε₂ in both, and no such range is 0.05 eV wide. Within that stretch it comes nearest at 4.11 eV, where ε is 0.31 + 8.8i across c and −0.34 + 9.1i along c."]}, "run_times": {"this_property": ["r²SCAN single point with independent-particle optics (8 atoms, 392 k-points, 119 bands, k·p interpolation between the k-points): 74 s on 4 vCPUs (AMD EPYC)."]}}